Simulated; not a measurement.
{"formula": "BaNdCo2O5", "space_group": "P4/mmm", "property": "magnetic moments under pressure", "method": {"name": "r²SCAN+U (U = 2.3 eV on Co), from cells of slightly less and more volume with the shape and atoms relaxed, at 0 K", "program": "our DFT code", "known_error": "In our tests of r²SCAN on three strongly magnetic metals, the net moment's fall with pressure was within 12% of the measured one in two of them, but three times too small in YFe₂, and in 29 crystals whose d ln m/d ln V was 1 or more, another meta-GGA found no magnetic order in half, and typically differed by a factor of two in the rest; none of those tests used our PAW files with 4f in the core."}, "notes": ["The remaining notes are on the crystal's structure and ground state.", "A real form can lie above another if it is made at high pressure or temperature. DFT can also misrank two forms, as r²SCAN puts rutile above anatase, and hcp Co above bcc.", "Nd is calculated as trivalent, with its 4f electrons held in the core, so their moment and levels are left out. Its PAW file is pslibrary's, regenerated with an added f projector that was set by agreement with VASP.", "r²SCAN+U can choose the wrong magnetic order, or give one to a crystal that really has none.", "With a U, an order of the d orbitals can distort a crystal far more than it really does."], "caution": "The crystal's structure or ground state is in some doubt; see the notes after the results.", "values": {"log_moment_slope_with_log_volume": 0.43, "hydrostatic_bulk_modulus_GPa": 133}, "structure": {"cell": {"a": 3.928, "c": 7.66}, "sites": [["Ba", "1a", 0, 0, 0], ["Nd", "1b", 0, 0, 0.5], ["Co", "2h", 0.5, 0.5, 0.2555], ["O", "1c", 0.5, 0.5, 0], ["O", "4i", 0, 0.5, 0.3037]], "relaxed_in": "r²SCAN+U (U = 2.3 eV on Co)", "starting_structure": "a measured one from the Crystallography Open Database"}, "ground_state": {"method": "r²SCAN+U", "program": "our DFT code", "energy_above_hull_meV_per_atom": 15, "magnetic_order_without_4f_moments": "antiferromagnetic"}, "notes_on_the_results": {"notes": ["With 2% less and more volume (steps of 0.02 in ln V), and the shape and atoms relaxed, in the same magnetic order, the pressure changes by +2.77 and −2.55 GPa, which is a bulk modulus of 133 GPa. Each 1% of volume changes a by 0.26% and c by 0.49%.", "The integral of the spin density's size, which is 0.60 μB per atom, changes by −0.86% when squeezed and by +0.87% when stretched, so d ln m/d ln V is 0.43.", "The remaining notes are on the crystal's structure and ground state.", "The crystal's relaxation began in space group Pmmm with 9 atoms in the primitive cell, and ended within 0.03 Å of the higher symmetry of space group P4/mmm.", "Another structure of this formula, one from the Materials Project in space group Fmmm, lies 15 meV per atom below the crystal.", "The crystal comes out as a metal with its U, which suits insulators: a U favours moments, and an order of charges or orbitals that would open a gap can be missed."]}, "run_times": {"this_property": ["Our DFT code, r²SCAN+U relaxation in a fixed cell, 6 runs (9 atoms, 800 k-points, spin-polarised): from 51 s (1 step) to 2.1 min (4 steps) on 16 vCPUs (AMD EPYC), summing to 9.1 min."]}}